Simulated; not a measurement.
{"formula": "La2NiPd4As3", "space_group": "P-4m2", "property": "magnetic ground state among collinear orders", "method": {"name": "r²SCAN", "program": "dft", "known_error": "On metals of V to Ni other than oxides and halides in our tests, it told rightly whether a magnet has a net moment or is an antiferromagnet in 82 of 96, made strong magnets' net moments 14% too large on average, and gave moments to 13 of 22 that have no magnetic order. Its competing phases and elements may have used any of our builds. Put on one zero, their energies agreed within 0.13 meV per atom in nine of ten, but about one magnetic run in fifty ended in another state."}, "notes": ["The moments are spins alone, and a site's is that within a sphere whose radius is about 0.4 of its atom's shortest bond.", "A label such as Pd3 counts that element's sites, in the structure's order.", "Plain r²SCAN's moments in the antiferromagnetic metals that we tested were about right where the measured ones are large, but 1 to 2 μB too high where those are about 2 μB or less. Plain r²SCAN also gives moments, small or large, to many metals that have no magnetic order."], "caution": "Some of these results are doubtful; see the notes after them.", "structure": {"cell": {"a": 4.367, "c": 9.99}, "sites": [["La", "2g", 0, 0.5, 0.2484], ["Ni", "1a", 0, 0, 0], ["Pd", "1c", 0.5, 0.5, 0.5], ["Pd", "1d", 0, 0, 0.5], ["Pd", "2g", 0, 0.5, 0.8834], ["As", "1b", 0.5, 0.5, 0], ["As", "2g", 0, 0.5, 0.6362]], "relaxed_in": "r²SCAN", "starting_structure": "a calculated one from the Alexandria database"}, "values": {"magnetic_order": "antiferromagnetic", "kind_of_order_is_decided_in_this_method": false, "net_moment_μB_per_formula_unit": 0.0, "site_moments_μB": {"Ni": [0.68, -0.68], "Pd3": [0.06, -0.06]}, "list_of_orders": [{"order": "the ground state's order (spins opposed in none of the Ni–Ni pairs at 4.37 Å, none at 6.18 Å and all at 9.99 Å)", "energy_meV_per_magnetic_atom": -6.7}, {"order": "parallel spins", "energy_meV_per_magnetic_atom": 0}, {"order": "spins opposed in half of the Ni–Ni pairs at 4.37 Å, half at 6.18 Å and all at 9.99 Å", "energy_meV_per_magnetic_atom": 7.9}, {"order": "spins opposed in half of the Ni–Ni pairs at 4.37 Å, all at 6.18 Å and none at 9.99 Å", "energy_meV_per_magnetic_atom": 13.8}, {"order": "spins opposed in all of the Ni–Ni pairs at 4.37 Å, none at 6.18 Å and all at 9.99 Å (0.5 μB on Ni)", "energy_meV_per_magnetic_atom": 21}]}, "ground_state": {"method": "r²SCAN", "program": "dft", "energy_above_hull_meV_per_atom": 86}, "notes_on_the_results": {"notes": ["By their coarse meshes of k-points, the list's energies can be several meV off.", "The magnetic order is undecided, since the lowest states are too close to rank with confidence. One of them has a net moment of 0.7 μB per formula unit, and the values are for another. Spins are parallel out to 9.76 Å, and opposed in all of the Ni–Ni pairs at 9.99 Å and in all at 10.90 Å. The spins form alternating (001) layers, 10.0 Å apart.", "This is the lowest state found from eight collinear starts. The list's distances and energies, per Ni, are from rougher runs with fewer k-points, on the structure relaxed from parallel spins. With the full k-points, and relaxed only where that promised a gain, this state lies 2.8 meV per Ni below parallel spins. Relaxing this order promised next to no gain, so its structure is the one to which the parallel start relaxed. The list leaves out further states, from +17.1 up."]}}